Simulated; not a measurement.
{"formula": "Sc3S", "space_group": "Cmcm", "property": "optical response and colour of a metal", "method": {"name": "r²SCAN", "program": "dft", "known_error": "In our tests on 21 metals, its reflectance near 633 nm missed the measured one by 4 percentage points in the median, but by 19 to 28 in copper, TiN and AuAl₂, and in an earlier test by 38 in VN."}, "notes": ["The spectrum is that of independent particles, without local fields or spin–orbit coupling. The free electrons' damping isn't calculated, but taken as 0.1 eV. The transitions between bands are smeared by 0.1 eV, and their lifetimes, which would smooth peaks and dips, are left out.", "A reflectance is a flat surface's at normal incidence, and the colour is that of its mirror reflection in daylight. They and ε are means over polarisations. The film is free-standing and has that mean ε, and the sunlight is AM1.5G. The sphere is far smaller than the wavelength, and a value for a range is a mean over photon energy.", "These are the figures of the magnetic order that is given, and can change much with that order. The plasma energy and colour can be far off if the moments are false.", "The lowest plasmon is taken as the first energy at which ε₁ rises through zero with an ε₂ under 2, or under 5 if that zero is sharp. The strongest peak of energy loss can lie far higher. Over 8 eV ε₁ often grazes zero, so the plasmon can be many eV wide, and another zero could have counted. Its energy hasn't been tested against measurement."], "caution": "The crystal's structure or ground state is in some doubt; see the notes after the results.", "structure": {"cell": {"a": 3.534, "b": 10.901, "c": 8.306}, "sites": [["Sc", "4c", 0, 0.072, 0.25], ["Sc", "8f", 0, 0.3593, 0.0495], ["S", "4c", 0, 0.7578, 0.25]], "relaxed_in": "r²SCAN", "starting_structure": "a calculated one from the Alexandria database"}, "values": {"unscreened_plasma_energy_of_free_electrons_eV": 2.25, "least_unscreened_plasma_energy_over_polarisations_eV": 0.79, "polarisation_of_plasmon_and_onset": "along a", "lowest_plasmon_eV": 11.59, "interband_onset_eV": null, "reflectance_percent": {"450 nm": 44, "550 nm": 45, "633 nm": 49, "650 nm": 50}, "permittivity_at_633_nm": {"ε1": 0.35, "ε2": 15}, "interband_ε2": {"0.5 eV": 34, "0.75 eV": 30, "1 eV": 23, "1.25 eV": 22, "1.5 eV": 19, "2 eV": 15, "3 eV": 8.8, "5 eV": 7.1}, "colour_CIELAB": {"L*": 73, "a*": 2, "b*": 2, "C*": 3}, "sunlight_absorbed_by_an_opaque_piece_percent": 51, "daylight_through_a_10_nm_film_percent": 33, "width_of_hyperbolic_range_eV": 0.06, "absorption_of_a_small_sphere_in_water_um2_per_um3": {"400 to 700 nm": 20, "700 to 1350 nm": 6.2}, "mean_interband_ε2_from_800_to_2500_nm": 25}, "ground_state": {"method": "r²SCAN", "program": "dft", "energy_above_hull_meV_per_atom": 71, "magnetic_order": "antiferromagnetic", "kind_of_order_is_decided_in_this_method": false}, "notes_on_the_results": {"notes": ["The free electrons' plasma energy is 2.25 eV (2.9 along a, 0.8 along b and 2.4 along c). The plasmon is given for light polarised along a, where the crystal conducts best. That polarisation's ε₁ first rises through zero at 0.53 eV, but with an ε₂ of 23 that is too damped to count as a plasmon. The lowest zero that is sharp, or has little loss, is the plasmon at 11.59 eV.", "For light polarised along a, the ε₂ of the transitions between bands is already over 1 at 0.3 eV, the lowest energy that is looked at, so no onset is given. A clear window, in which it stays under 1 just above the plasmon, is looked for only where the plasmon lies under 5 eV.", "At 633 nm, by axis, ε is −0.89 + 13i along a, 2.8 + 15i along b and −0.88 + 17i along c. Depending on the polarisation, it reflects 48% along a, 47% along b and 52% along c, a contrast of 6 points by the unrounded values.", "The absorption of a small sphere of it in water has no strong, clear peak between 0.5 and 5 eV, but rises to 61 μm² per μm³ by 5 eV. The sphere's plasmon needs ε₁ near −3.5 and a small ε₂.", "From 0.3 eV, the lowest energy that is looked at, to 0.36 eV the crystal is hyperbolic: ε₁ is negative for one polarisation and positive for another, and in both larger in size than ε₂. The loss matters least at 0.32 eV, where ε is −47 + 36i along a, 40 + 31i along b and −26 + 82i along c. Its upper end is set by the negative ε₁, and just beyond it ε is −28 + 29i along a.", "The remaining notes are on the crystal's structure and ground state.", "The magnetic order is undecided, since the lowest states are too close to rank with confidence. DFT often gives a metal weak moments that the real one lacks, so this one's may not be real."]}, "run_times": {"this_property": ["r²SCAN single point with independent-particle optics (8 atoms, 576 k-points, 77 empty bands, spin-polarised): 11 min on 16 vCPUs (AMD EPYC)."]}}